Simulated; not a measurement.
{"formula": "SrAl2S4", "space_group": "Fddd", "property": "point defect", "of": {"defect": "interstitial Al"}, "method": {"name": "HSE06 supercell at one k-point, with the atoms held where r²SCAN left them after a search in PBEsol, and corrected for its size", "program": "VASP 6.6.1, with our DFT code for the band gap and the permittivities, and pydefect 0.10.1 for the correction", "known_error": "This sort of defect wasn't checked systematically, but donors' levels deeper than 0.1 eV were 0.3 eV from measured ones on average, and anion vacancies' 0.5 eV."}, "notes": ["Charges from +3 to −3 were calculated, in a supercell of 56 atoms whose images lie 11.9 Å apart. There, at one mean-value k-point, away from Γ, VASP relaxed 16 defect structures with PBEsol, and then, with r²SCAN, the best at each charge that the defect held. A relaxation stops, often at its first step in the second functional, once it is predicted to gain under 4 meV more in the first or 8 meV in the second, and that gain is counted. One that runs out of steps may have up to 50 meV left. The size correction (after Kumagai and Oba) uses a static permittivity of 7.4 to 8.2 by axis.", "VASP then ran HSE06 on six of the defect's structures and on the perfect cell, with the atoms held. Those are the states that were stable in r²SCAN or might become so, and the hybrid hasn't tested any other charge. The valence-band top is the perfect cell's highest level, moved by r²SCAN's step from its k-point to the true top, and the gap of 4.8 eV is HSE06's by our DFT code.", "Only its likeliest places were calculated, so a lower one may have been missed. Only the nearest neighbours are listed, so longer bonds may be left out.", "The remaining notes are on the crystal's structure and ground state.", "The gap in r²SCAN is typically 20 to 30% too narrow, by our tests."], "caution": "Some of these results are doubtful; see the notes after them.", "structure": {"origin_choice": 2, "cell": {"a": 12.174, "b": 20.55, "c": 21.04}, "sites": [["Sr", "8a", 0.125, 0.125, 0.125], ["Sr", "8b", 0.125, 0.125, 0.625], ["Sr", "16g", 0.125, 0.125, 0.3736], ["Al", "32h", 0.084, 0.303, 0.2499], ["Al", "32h", 0.1219, 0.2627, 0.7504], ["S", "32h", 0.0007, 0, 0.9189], ["S", "32h", 0.0009, 0.2503, 0.6693], ["S", "32h", 0.0097, 0.3459, 0.4992], ["S", "32h", 0.014, 0.0747, 0.7507]], "relaxed_in": "r²SCAN", "starting_structure": "a calculated one from the Materials Project"}, "values": {"host_band_gap_eV": 4.81, "stable_charges": [3, 1, -1], "further_charges_may_be_stable": true, "transition_levels": [{"charges": "+3/+1", "above_valence_band_eV": 1.62, "below_conduction_band_eV": 3.2}, {"charges": "+1/-1", "above_valence_band_eV": 3.27, "below_conduction_band_eV": 1.54}]}, "ground_state": {"method": "r²SCAN", "program": "our DFT code", "energy_above_hull_meV_per_atom": 0, "magnetic_order": "none"}, "notes_on_the_results": {"notes": ["As the Fermi level rises through the gap, the defect's charge goes from +3 to +1, then −1. (+3/+1) lies 1.62 eV above the valence-band top and 3.20 eV below the conduction-band bottom. It takes more than one electron at once, but there the charge +2 lies 0.09 eV higher, so near that a negative U isn't shown. (+1/−1) lies 3.27 eV above the valence-band top and 1.54 eV below the conduction-band bottom. It takes more than one electron at once (negative U), and there the charge 0 lies 0.43 eV higher.", "Counting from the valence-band top, the study from r²SCAN's energies, in the same gap, has (+3/+2) at 1.62 eV; (+2/+1) at 1.70 eV; (+1/−1) at 3.28 eV.", "At a charge of +3, it has 4 S at 2.28 Å, and 2 S atoms have moved 0.8 to 0.9 Å towards it. At a charge of +1, it has 4 S at 2.59 to 2.94 Å. At a charge of −1, it has 2 S at 2.32 Å and 2 Al at 2.53 Å, and 2 S atoms have moved 1.0 to 1.1 Å off their sites.", "HSE06 often makes so wide a gap too narrow, by a few tenths of an eV or, in the widest, by over 2 eV, so levels may lie further from one edge or both than is given, and one just inside the true gap may be missed."]}, "run_times": {"this_property": ["Our DFT code, r²SCAN single point (56 atoms, 2×2×2 k-mesh): 31 s on 4 vCPUs (AMD EPYC).", "Our DFT code, HSE06 single point with band energies (56 atoms, 4 k-points, bands at 1 k-point): 3.6 min on 32 vCPUs (AMD EPYC).", "Our DFT code, r²SCAN single point with band energies (56 atoms, 3×3×3 k-mesh, bands at 4 k-points): 23 s on 16 vCPUs (AMD EPYC).", "Our DFT code, r²SCAN DFPT Γ-point phonons, permittivity and Born charges with their ground state (56 atoms, 2×2×2 k-mesh, further k-points of its own for the field's response): 3.5 min on 16 vCPUs (AMD EPYC).", "pydefect, finite-size charge corrections, 25 runs: 2 to 3 s each on 4 vCPUs, summing to 57 s.", "Its runs, timed or not, include those on the perfect crystal, and the semilocal search for the defect's structures."]}}